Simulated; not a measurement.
{"formula": "CaTa2O6", "space_group": "Pnma", "property": "relaxed structure and ground state", "method": {"name": "r²SCAN+rVV10", "program": "dft", "spin_orbit_shift_from": {"band gap": "r²SCAN+rVV10+SOC", "formation energy": "r²SCAN+rVV10+SOC"}, "in_general": "The crystal is relaxed with density functional theory in a plane-wave PAW code, using r²SCAN+rVV10, with spin. That is r²SCAN, a meta-GGA functional, with the nonlocal rVV10 term for dispersion forces. DFT starts from a learned potential's guess (PET-MAD or PET-OMat) where that lies near the starting structure, and from the starting structure too where the guess goes far. A few collinear magnetic orders are tried wherever a moment survives, and the relaxation keeps the starting symmetry unless such an order lowers it. All this is at 0 K, for perfectly ordered crystals, without zero-point energy, spin–orbit coupling or a Hubbard U."}, "structure": {"cell": {"a": 11.059, "b": 7.484, "c": 5.338}, "sites": [["Ca", "4c", 0.0421, 0.25, 0.0415], ["Ta", "8d", 0.1412, 0.5057, 0.539], ["O", "4c", 0.1455, 0.25, 0.4471], ["O", "4c", 0.3781, 0.25, 0.1664], ["O", "8d", 0.0244, 0.5415, 0.2706], ["O", "8d", 0.2115, 0.0622, 0.8729]], "relaxed_in": "r²SCAN+rVV10", "starting_structure": "a measured one from the Crystallography Open Database", "before_relaxation": {"space_group": "Pnma", "cell": {"a": 11.068, "b": 7.505, "c": 5.378}, "sites": [["Ca", "4c", 0.042, 0.25, 0.04], ["Ta", "8d", 0.1412, 0.5056, 0.5376], ["O", "4c", 0.146, 0.25, 0.467], ["O", "4c", 0.378, 0.25, 0.162], ["O", "8d", 0.024, 0.535, 0.275], ["O", "8d", 0.213, 0.049, 0.883]]}}, "values": {"volume_Å3_per_atom": 12.27, "density_g_per_cm3": 7.49, "formation_energy_eV_per_atom": -3.335, "cohesive_energy_eV_per_atom": 7.33, "band_gap_eV": 4.13, "least_direct_gap_eV": 4.13, "formation_energy_with_spin_orbit_eV_per_atom": -3.332, "band_gap_with_spin_orbit_eV": 4.1, "magnetic_order": "none"}, "measured": ["Measured at an unlisted temperature: a = 11.068 Å, b = 7.505 Å and c = 5.378 Å (Acta Chemica Scandinavica, 1963; COD 9012587). The relaxed volume is 1.1% smaller. In the measured cell, the relaxed fractional coordinates put every atom within 0.12 Å of its measured place."], "notes_on_the_results": {"notes": ["Relaxed CaTa₂O₆: space group Pnma, 36 atoms in the primitive cell, 12.27 Å³ per atom, 7.49 g/cm³", "Neighbours: Ca has 8 O at 2.39 to 2.51 Å. Ta has 6 O at 1.90 to 2.12 Å [TaO₆ octahedron, uneven bonds, angles 79 to 101°]. O1 has 2 Ta at 1.98 Å (151° apart) and 1 Ca at 2.45 Å. O2 has 2 Ta at 1.96 Å (137° apart) and 1 Ca at 2.39 Å. O3 has 2 Ta at 1.95 and 2.12 Å (101° apart) and 2 Ca at 2.40 and 2.51 Å. O4 has 2 Ta at 1.90 and 2.01 Å (133° apart) and 1 Ca at 2.51 Å. The shortest Ta–Ta distance is 3.15 Å, Ca–Ta 3.45 Å and Ca–Ca 3.88 Å.", "Formation energy: −3.335 eV per atom, from fcc Ca (space group Fm-3m), bcc Ta (space group Im-3m) and O₂ molecules.", "Magnetism: no moments survive from a start with parallel spins.", "Band gap (r²SCAN+rVV10): 4.13 eV, direct, at Γ. The valence bands are as high at a point near k = (0, 0.25, 0), to within 0.01 eV. Here k is in the reciprocal axes of the conventional cell.", "Band gap in r²SCAN+rVV10, with spin–orbit coupling: 4.10 eV, against 4.13 eV without it. With it the gap is direct, or nearly so.", "In r²SCAN+rVV10 the coupling raises the formation energy by 0.003 eV per atom, to −3.332."]}, "run_times": {"this_calculation": ["The learned potential PET-MAD, first guess at the structure, which DFT may not use (36 atoms): 13 s on 4 vCPUs (AMD EPYC).", "r²SCAN+rVV10 single point, 3 runs (36 atoms): from 14 s (18 k-points) to 79 s (96 k-points) on 4 vCPUs, summing to 2.8 min.", "r²SCAN+rVV10 relaxation (36 atoms, 24 k-points, 7 steps): 82 s on 4 vCPUs (AMD EPYC 9R05).", "r²SCAN+rVV10 single point with band energies (36 atoms, 24 k-points, bands at 57 k-points): 34 s on 16 vCPUs (Intel Xeon).", "r²SCAN+rVV10 single point with band energies (36 atoms, 24 k-points, bands at 11 k-points): 48 s on 4 vCPUs (Intel Xeon 6975P-C).", "r²SCAN+rVV10+SOC single point with band energies (36 atoms, 18 k-points, bands at 14 k-points): 2.1 min on 16 vCPUs (AMD EPYC).", "Together these used 63 vCPU-minutes."]}}